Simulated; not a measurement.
{"material": "amorphous SiO₂/largely crystalline HfO₂ with an oxide layer of 50% La and 50% Lu, at 3.6×10¹⁴ cations/cm²", "family": "thinner and thicker dipole layers between amorphous silica and largely crystalline hafnia", "design": {"dopant": "Lu", "codopant": "La", "share": 50, "cations": 4}, "added_cations_1e14_per_cm2": {"La": 1.81, "Lu": 1.81}, "method": "Learned potentials made this structure. NEP89 quenched the two films, and PET-MAD relaxed them, and then, with every mass set to 25 u, melted the middle of the stack at 5000 K, held it at 3200 K for 4.5 ps, cooled it to 1400 K in 9 ps and then to 100 K, and relaxed it. r²SCAN at 500 eV (PAW, Γ point, dipole correction) then relaxed it for up to 12 steps, towards 0.12 eV/Å. Atoms tagged 0 stayed where the potentials put them, and those tagged 2 moved as one body. The undoped stacks' and crystalline oxides' values were calculated beforehand in the DFT code, with the same PAW files. A threshold shift is the vacuum step of a blank, which is the same stack with a layer of HfO₂, less this stack's. The blank's layer has as many cations as this one. What HSE06 adds to the blank is taken from a blank with eight. No cell was tested for whether bonds still join the silica to the hafnia.", "check_against_measurements": "At this dose the method failed its check. With La, Al and Y, mean shifts from the blank were 0.165 V off, where predicting no shift gives 0.166, though the three came out in the measured order. From the stack with no layer, which wasn't the check's zero, they were 0.05 V off. The measured values were interpolated or scaled from other doses, and the other elements and quantities are unchecked at this one. Measured with La alone, in other stacks: −55 mV for each 10¹⁴/cm² (Suarez-Segovia et al., IEEE Electron Device Letters), and −0.35 V from a cap of unknown dose (Sato et al., VLSI Symposium 2008). No measured shift was compared for Lu.", "limits": "There is no silicon channel, gate metal or fixed charge, and the layer was put at the interface by hand. The potentials have no explicit long-range electrostatics. PET-MAD's energies favour large dipoles more than r²SCAN's do, so it probably exaggerates differences between layers. The slab's free faces can set its gap. The melt's height is fixed by an assumed volume for each oxide, which the added thickness mostly repeats.", "note": "This is one small glass. Its step scatters from glass to glass by 0.6 to 1.2 V, depending on the layer, so only the mean of many is a prediction. A state's shares are as the DFT code divides it among the atoms, and another division would give other shares.", "zero_of_the_shifts": "The blank only adds HfO₂ to HfO₂, which should shift nothing, yet its vacuum step lies 0.21 ± 0.05 V from that of the stack with no layer, for an unknown cause. So the zero of these shifts is unsure by about that much, and those from the blank were mostly more negative than the measured ones.", "threshold_shift_of_all_cells_V": {"mean": -0.319, "standard_error": 0.07, "cells": 128, "mean_from_the_stack_with_no_layer": -0.106}, "r2SCAN": {"vacuum_step_hafnia_less_silica_eV": -0.034, "slab_gap_eV": 3.891, "highest_filled_state_shares": {"Si": 0.0, "O": 0.96, "Hf": 0.04, "Lu": 0.0, "La": 0.0}, "lowest_empty_state_shares": {"Si": 0.07, "O": 0.54, "Hf": 0.24, "Lu": 0.05, "La": 0.1}, "threshold_shift_V": -1.226, "largest_force_left_eV_per_angstrom": 1.786, "dopants": {"La": {"effective_coordination_number": 4.91, "oxygen_bond_angstrom": 2.39, "share_of_its_oxygens_on_Si": 0.67, "share_of_its_oxygens_on_Hf": 0.5}, "Lu": {"effective_coordination_number": 4.27, "oxygen_bond_angstrom": 2.167, "share_of_its_oxygens_on_Si": 0.22, "share_of_its_oxygens_on_Hf": 1.0}}, "Si_O_Si_bridges": 42, "oxygens_on_one_Si": 12, "O_O_bonds": 0}, "structure_from_the_learned_potentials": {"cell_angstrom": [10.5, 10.5, 28.0], "elements": "Si O Si O O O O O O Si O O O O Si Si O Si O Si O O O O Si O Si Si O O Si O O Si Si Si O O O Si O Si O O O Si Si Si Si O O O O O O O O O O O Si Si O O Si O O Si O O O O O O O Hf Hf O O Hf O O O Hf O O Hf O Hf O O Hf O Hf O O Hf Hf O O Hf O O Hf O O O O Hf Hf Hf O O O O O Hf O Hf O O O O O O O O Hf Hf O O O Hf Hf Hf O O O O O O Hf Hf O Lu La O O La O O Lu O O", "tags": "0001010000110101000111100111100111110110010100100001100100011101111000111121211111212121212121111122121121212222111221222221121112212212122212221111111111", "positions_angstrom": [[9.522, 5.212, 6.471], [1.116, 10.161, 7.682], [8.882, 2.516, 6.464], [7.969, 8.401, 12.475], [2.77, 6.05, 5.639], [1.411, 6.052, 12.381], [8.828, 3.955, 5.687], [6.67, 3.954, 9.037], [2.35, 8.626, 5.757], [1.227, 9.735, 6.092], [3.03, 7.074, 16.676], [0.077, 8.198, 12.378], [7.623, 1.512, 6.197], [4.603, 8.267, 10.212], [9.323, 7.994, 6.411], [3.396, 4.454, 9.223], [2.025, 3.406, 5.376], [4.542, 7.228, 8.922], [2.175, 1.933, 7.427], [2.824, 1.048, 11.375], [8.531, 1.173, 10.698], [0.131, 1.338, 9.195], [1.334, 1.066, 11.908], [5.944, 7.46, 8.103], [6.15, 8.318, 6.723], [3.912, 10.413, 11.765], [9.149, 7.468, 11.972], [10.175, 8.015, 9.483], [2.74, 0.804, 9.73], [8.635, 5.38, 7.839], [1.447, 2.0, 5.97], [6.951, 0.314, 12.704], [6.044, 1.97, 10.833], [6.967, 9.322, 13.35], [1.434, 7.514, 11.73], [3.027, 3.94, 12.007], [1.71, 0.561, 5.249], [4.264, 3.13, 9.352], [7.477, 9.324, 14.893], [3.375, 7.465, 6.207], [9.518, 6.581, 5.629], [7.273, 1.585, 11.772], [7.717, 8.217, 6.303], [4.284, 5.77, 9.536], [3.365, 7.484, 7.832], [2.111, 4.739, 6.352], [2.374, 8.569, 16.247], [8.258, 4.146, 8.814], [6.875, 0.624, 7.363], [3.033, 4.495, 7.648], [9.944, 7.774, 7.917], [7.657, 2.877, 12.634], [1.532, 5.017, 15.511], [5.924, 9.937, 6.816], [8.842, 2.826, 8.062], [9.862, 9.546, 9.865], [4.935, 7.755, 5.752], [0.576, 4.932, 6.851], [10.242, 9.147, 5.723], [1.166, 7.631, 10.103], [9.221, 0.423, 9.376], [5.771, 2.674, 9.423], [5.98, 1.523, 8.356], [9.093, 7.198, 10.377], [4.267, 8.872, 11.687], [9.045, 4.17, 10.203], [9.173, 5.999, 12.661], [1.67, 0.915, 8.579], [10.326, 1.927, 6.092], [8.086, 10.448, 8.209], [2.311, 4.24, 10.473], [2.918, 8.063, 12.196], [6.239, 0.904, 16.949], [9.011, 5.594, 15.171], [1.358, 4.615, 22.747], [4.353, 10.499, 17.219], [8.363, 6.06, 21.216], [3.255, 1.691, 16.776], [10.111, 3.772, 17.107], [8.054, 0.032, 17.014], [6.637, 6.289, 16.96], [4.879, 6.306, 18.951], [6.606, 2.224, 20.741], [8.439, 4.897, 17.487], [1.352, 2.172, 22.684], [1.739, 6.397, 19.037], [3.107, 3.467, 22.323], [1.228, 3.634, 18.932], [6.608, 3.474, 22.327], [6.749, 3.705, 16.991], [4.861, 9.866, 22.743], [2.976, 2.547, 18.693], [10.105, 7.467, 20.726], [3.295, 7.643, 18.688], [8.361, 3.364, 18.873], [1.384, 1.17, 19.065], [10.153, 2.231, 18.523], [7.957, 4.686, 13.617], [6.611, 10.194, 20.93], [8.364, 9.872, 22.741], [6.579, 2.332, 18.605], [3.111, 4.938, 20.931], [0.887, 8.368, 15.664], [6.729, 7.515, 18.553], [10.108, 10.193, 20.919], [4.592, 4.542, 15.351], [3.106, 2.217, 20.735], [2.508, 9.303, 17.766], [4.861, 0.809, 21.221], [10.111, 8.721, 22.309], [1.359, 0.806, 21.208], [10.1, 2.221, 20.729], [6.522, 5.918, 13.688], [10.004, 6.352, 17.395], [8.063, 6.084, 19.102], [8.359, 2.179, 22.693], [4.861, 6.057, 21.22], [9.868, 3.627, 13.564], [3.112, 8.72, 22.313], [6.621, 7.472, 20.734], [3.115, 7.466, 20.731], [3.113, 10.19, 20.923], [4.855, 4.618, 22.751], [3.571, 9.422, 15.537], [8.123, 0.809, 18.934], [1.361, 7.424, 22.679], [4.652, 0.989, 19.035], [1.148, 5.155, 17.57], [5.102, 4.872, 17.299], [8.371, 7.428, 22.691], [6.61, 4.945, 20.937], [9.686, 1.02, 16.882], [8.359, 0.813, 21.215], [1.36, 6.052, 21.212], [0.434, 5.172, 13.901], [4.854, 2.175, 22.697], [3.062, 4.237, 17.371], [4.866, 7.425, 22.689], [8.36, 4.622, 22.748], [10.11, 4.939, 20.927], [5.115, 8.809, 18.194], [6.616, 8.722, 22.319], [10.106, 3.468, 22.319], [1.362, 9.866, 22.734], [9.399, 7.661, 15.96], [10.396, 2.827, 11.428], [5.446, 8.654, 12.857], [1.946, 3.728, 13.246], [4.468, 6.484, 14.043], [4.944, 3.513, 18.816], [4.116, 5.012, 12.394], [2.918, 3.364, 15.359], [8.182, 8.621, 17.538], [3.581, 2.412, 11.846]]}, "structure_after_r2SCAN": {"cell_angstrom": [10.5, 10.5, 28.0], "elements": "Si O Si O O O O O O Si O O O O Si Si O Si O Si O O O O Si O Si Si O O Si O O Si Si Si O O O Si O Si O O O Si Si Si Si O O O O O O O O O O O Si Si O O Si O O Si O O O O O O O Hf Hf O O Hf O O O Hf O O Hf O Hf O O Hf O Hf O O Hf Hf O O Hf O O Hf O O O O Hf Hf Hf O O O O O Hf O Hf O O O O O O O O Hf Hf O O O Hf Hf Hf O O O O O O Hf Hf O Lu La O O La O O Lu O O", "tags": "0001010000110101000111100111100111110110010100100001100100011101111000111121211111212121212121111122121121212222111221222221121112212212122212221111111111", "positions_angstrom": [[9.522, 5.212, 6.471], [1.116, 10.161, 7.682], [8.882, 2.516, 6.464], [7.972, 8.514, 12.25], [2.77, 6.05, 5.639], [1.379, 6.088, 12.21], [8.828, 3.955, 5.687], [6.67, 3.954, 9.037], [2.35, 8.626, 5.757], [1.227, 9.735, 6.092], [2.606, 6.059, 16.426], [0.128, 8.319, 12.282], [7.623, 1.512, 6.197], [4.565, 8.303, 10.142], [9.323, 7.994, 6.411], [3.428, 4.452, 9.197], [2.025, 3.406, 5.376], [4.542, 7.228, 8.922], [2.175, 1.933, 7.427], [2.881, 1.001, 11.403], [8.502, 1.078, 10.718], [0.104, 1.272, 9.195], [1.441, 0.961, 12.05], [5.944, 7.46, 8.103], [6.15, 8.318, 6.723], [4.018, 10.412, 11.72], [9.203, 7.549, 12.041], [10.166, 7.947, 9.498], [2.705, 0.811, 9.752], [8.635, 5.38, 7.839], [1.447, 2.0, 5.97], [6.816, 0.184, 12.702], [6.033, 1.897, 10.803], [6.832, 9.141, 13.192], [1.428, 7.561, 11.625], [2.979, 3.924, 11.912], [1.71, 0.561, 5.249], [4.279, 3.122, 9.343], [7.178, 8.867, 14.758], [3.375, 7.465, 6.207], [9.518, 6.581, 5.629], [7.211, 1.426, 11.77], [7.717, 8.217, 6.303], [4.313, 5.762, 9.519], [3.365, 7.484, 7.832], [2.111, 4.739, 6.352], [1.936, 7.475, 15.863], [8.258, 4.146, 8.814], [6.875, 0.624, 7.363], [3.033, 4.495, 7.648], [9.944, 7.774, 7.917], [7.519, 2.658, 12.7], [0.86, 4.183, 15.263], [5.924, 9.937, 6.816], [8.842, 2.826, 8.062], [9.79, 9.462, 9.876], [4.935, 7.755, 5.752], [0.576, 4.932, 6.851], [10.242, 9.147, 5.723], [1.194, 7.657, 9.994], [9.19, 0.352, 9.404], [5.783, 2.667, 9.43], [5.98, 1.523, 8.356], [9.203, 7.077, 10.477], [4.227, 8.827, 11.641], [8.97, 4.154, 10.244], [9.146, 6.337, 13.144], [1.67, 0.915, 8.579], [10.326, 1.927, 6.092], [8.086, 10.448, 8.209], [2.285, 4.203, 10.363], [2.839, 8.151, 12.102], [5.552, 0.044, 16.649], [7.972, 4.821, 15.125], [0.578, 3.678, 22.43], [3.726, 9.636, 16.88], [7.584, 5.123, 20.9], [2.611, 0.758, 16.378], [9.362, 2.879, 16.817], [7.378, -0.86, 16.74], [5.641, 5.595, 16.57], [4.111, 5.433, 18.711], [5.827, 1.287, 20.424], [7.694, 3.991, 17.177], [0.572, 1.234, 22.367], [1.018, 5.506, 18.686], [2.327, 2.53, 22.006], [0.504, 2.69, 18.652], [5.828, 2.537, 22.01], [5.935, 2.935, 16.792], [4.082, 8.928, 22.426], [2.24, 1.577, 18.354], [9.325, 6.53, 20.409], [2.549, 6.783, 18.425], [7.612, 2.438, 18.565], [0.64, 0.209, 18.739], [9.424, 1.329, 18.241], [7.779, 4.547, 13.258], [5.832, 9.257, 20.613], [7.584, 8.935, 22.424], [5.836, 1.484, 18.313], [2.332, 4.001, 20.614], [0.516, 7.088, 15.177], [5.96, 6.66, 18.245], [9.328, 9.256, 20.602], [3.925, 3.893, 15.058], [2.326, 1.28, 20.418], [1.791, 8.333, 17.266], [4.082, -0.129, 20.904], [9.332, 7.784, 21.992], [0.579, -0.132, 20.891], [9.32, 1.284, 20.412], [6.452, 5.932, 13.12], [9.33, 5.48, 17.124], [7.245, 5.188, 18.737], [7.58, 1.242, 22.376], [4.082, 5.119, 20.903], [9.716, 3.904, 12.995], [2.333, 7.782, 21.996], [5.842, 6.535, 20.418], [2.335, 6.528, 20.414], [2.334, 9.253, 20.606], [4.076, 3.68, 22.434], [3.185, 8.253, 15.156], [7.368, -0.096, 18.662], [0.581, 6.487, 22.362], [3.851, 0.045, 18.693], [0.411, 4.208, 17.275], [4.261, 4.049, 17.069], [7.591, 6.491, 22.374], [5.831, 4.008, 20.62], [9.015, 0.107, 16.612], [7.579, -0.125, 20.898], [0.581, 5.114, 20.896], [0.444, 5.212, 13.734], [4.074, 1.237, 22.38], [2.324, 3.257, 17.05], [4.087, 6.488, 22.372], [7.581, 3.685, 22.431], [9.33, 4.001, 20.61], [4.366, 7.955, 17.964], [5.837, 7.785, 22.002], [9.327, 2.531, 22.002], [0.582, 8.928, 22.417], [8.78, 6.762, 15.686], [10.54, 2.783, 11.236], [5.383, 8.511, 12.75], [1.735, 3.678, 12.966], [4.586, 6.15, 14.205], [4.152, 2.599, 18.565], [4.007, 5.014, 12.317], [2.294, 2.632, 14.971], [7.475, 7.701, 17.215], [3.584, 2.407, 11.823]]}, "run_times": ["melt and quench of 2 cells with the learned potential PET-MAD, 64 runs (154 atoms): 2,233 to 4,545 s each on 4 vCPUs (AMD EPYC, Intel Xeon).", "r²SCAN relaxation, 128 runs (154 atoms): 103 to 852 s each on 16 vCPUs (AMD EPYC, Intel Xeon).", "HSE06 single point, 4 runs (154 atoms): 422 to 694 s each on 16 vCPUs (AMD EPYC)."]}